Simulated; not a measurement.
{"formula": "CuInS2", "space_group": "I-42d", "property": "sound speeds, the Debye temperature, and rough estimates of the thermal conductivity", "method": {"name": "Christoffel's equation for sound, starting from the crystal as relaxed in revPBE+D3", "program": "dft", "run_in": "revPBE+D3", "by_quantity": ["Debye temperature, longitudinal speed of sound, transverse speed of sound: revPBE+D3, from the elastic constants"], "in_general": "The elastic constants, from strained cells in the ground state's own method, give the speeds and the Debye temperature. Cahill's model gives the conductivity of a glass, and Slack's formula a rough one for the crystal, with no scattering calculated and the anharmonicity guessed from Poisson's ratio. In our test on 51 measured crystals, with r²SCAN's elastic constants, Slack's was typically off by a factor of 2.6, either way. The ground state's own program gives the stresses. Our own scripts fit the elastic constants to them, and apply the published formulas."}, "structure": {"cell": {"a": 5.481, "c": 11.048}, "sites": [["Cu", "4a", 0, 0, 0], ["In", "4b", 0, 0, 0.5], ["S", "8d", 0.2185, 0.25, 0.125]], "relaxed_in": "revPBE+D3", "starting_structure": "a measured one from the Crystallography Open Database"}, "values": {"longitudinal_sound_speed_of_a_polycrystal_in_km/s": 4.67, "shear_sound_speed_of_a_polycrystal_in_km/s": 2.2, "Debye_mean_of_the_sound_speeds_in_km/s": 2.44, "highest_sound_speed_in_any_direction_in_km/s": 4.98, "lowest_sound_speed_in_any_direction_in_km/s": 1.65, "acoustic_impedance_of_a_polycrystal_in_MRayl": 22.6, "Debye_temperature_from_the_elastic_constants_in_K": 265, "least_lattice_thermal_conductivity_at_300_K_by_Cahill's_model_in_W/(m_K)": 0.62, "lattice_thermal_conductivity_at_300_K_by_Slack's_formula_in_W/(m_K)": 1.6}, "notes_on_the_results": {"notes": ["Sound, from the elastic constants by the DFT code's revPBE+D3: in a polycrystal 4.67 km/s lengthwise and 2.20 in shear, from a bulk modulus of 74.3 GPa, a shear modulus of 23.5 GPa and a density of 4.85 g/cm³. Its acoustic impedance is 22.6 MRayl.", "The three waves' speeds in km/s are 4.35, 2.69 and 2.61 along a; 4.37, 2.69 and 2.69 along c. Over all directions they range from 1.65 to 4.98.", "Debye temperature: 265 K, from a mean speed of 2.44 km/s, which is over the single crystal's directions and weights the slowest waves most.", "Cahill's model gives 0.62 W/(m K) at 300 K for the conductivity that its lattice would have as a glass, which is roughly the least that it could have.", "Slack's formula gives 1.6 W/(m K) at 300 K, for 8 atoms in the primitive cell and a Grüneisen parameter of 2.19, which is only guessed from Poisson's ratio, 0.36. No scattering of phonons was calculated."]}, "run_times": {"this_calculation": ["revPBE+D3 relaxation in a fixed cell for the elastic constants, 4 runs (8 atoms, 13×13×13 k-mesh, 5 steps): 51 to 94 s each on 16 vCPUs (AMD EPYC), summing to 4.6 min."]}}